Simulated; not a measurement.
{"formula": "Cs3LiP2O7", "space_group": "C222_1", "property": "refractive index and optical absorption", "method": {"name": "r²SCAN by independent particles, moved to HSE06's gap, without excitons, local fields, phonons or spin–orbit coupling", "program": "dft", "known_error": "In our tests on 54 crystals with direct gaps over 1.2 eV, it missed the refractive index measured below the gap by 3% on average, while Abbe numbers were about a quarter too high, and absorption near the edge was often only half the measured."}, "notes": ["The onsets share the error of HSE06's gap. In our tests on 19 crystals other than halides to which it gave over 6 eV, HSE06 missed the measured gap, mostly an edge of absorption, by 0.65 eV on average, and was usually too narrow.", "The remaining notes are on the crystal's structure and ground state.", "The gap in r²SCAN is typically 20 to 30% too narrow, by our tests."], "values": {"refractive_index_at_long_wavelengths": 1.61, "electronic_permittivity": 2.6, "refractive_index_at_589_nm": 1.62, "refractive_index_at_589_nm_by_polarisation": {"along a": 1.62, "along b": 1.63, "along c": 1.62}, "birefringence_at_long_wavelengths": 0.01, "birefringence_at_589_nm": 0.01, "abbe_number": 70, "onset_of_direct_absorption_at_1_per_μm_eV": 7.17, "onset_above_band_gap_eV": 0.69, "onset_of_direct_absorption_at_10_per_μm_eV": 8.07, "direct_absorption_at_589_nm_per_μm": 0, "efficiency_of_an_ideal_solar_cell_0.5_μm_thick_by_direct_absorption_percent": 0.0}, "structure": {"cell": {"a": 6.616, "b": 9.671, "c": 14.606}, "sites": [["Cs", "4a", 0.1326, 0, 0], ["Cs", "8c", 0.1252, 0.3509, 0.1246], ["Li", "4b", 0, 0.001, 0.25], ["P", "8c", 0.1341, 0.2963, 0.8343], ["O", "4b", 0, 0.6407, 0.25], ["O", "8c", 0.0151, 0.3268, 0.9211], ["O", "8c", 0.1615, 0.142, 0.8169], ["O", "8c", 0.168, 0.1227, 0.3289]], "relaxed_in": "r²SCAN", "starting_structure": "a guess, made by putting other elements into another crystal's structure, and relaxing or resizing it with learned potentials"}, "ground_state": {"method": "r²SCAN", "program": "dft", "energy_above_hull_meV_per_atom": 0, "magnetic_order": "none"}, "notes_on_the_results": {"notes": ["Every transition is moved up by 0.98 eV, which makes the least direct gap 6.50 eV, as in HSE06. The band gap in HSE06 is 6.48 eV, and without phonons nothing is absorbed between the two.", "The transition across r²SCAN's least direct gap, at Γ, is forbidden or nearly so: its Kane energy 2|p|²/m is under 0.01 eV. The first transition at that point whose mean Kane energy is 1 eV or more lies 1.48 eV higher.", "Direct absorption that is under 1 per μm, but can still matter in a thick piece, begins at the least direct gap of 6.50 eV.", "Some polarisation reaches 1 per μm at 7.13 eV, and at 7.30 eV all of them do, a spread of 0.17 eV. By axis, it is first reached at 7.13 eV along a, 7.20 eV along b and 7.30 eV along c.", "Up to 14 eV, the mean ε₂, smoothed by 0.1 eV, has a peak of 2.4 at 10.0 eV."]}, "run_times": {"this_property": ["HSE06 single point with band energies (26 atoms, 16 k-points, bands at 4 k-points): 23 s on 16 vCPUs (AMD EPYC).", "r²SCAN single point with independent-particle optics (26 atoms, 48 k-points, 24-point k-mesh for the optics, 182 bands, k·p interpolation between the k-points): 99 s on 4 vCPUs (Intel Xeon).", "r²SCAN single point with independent-particle optics (26 atoms, 48 k-points, 1 k-point for the optics, 61 empty bands): 61 s on 4 vCPUs (Intel Xeon).", "Together these used 17 vCPU-minutes."]}}